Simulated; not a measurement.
{"formula": "CaNiO3", "space_group": "P6_3/mmc", "property": "effective masses", "method": {"name": "r²SCAN+U without spin–orbit coupling or phonons, as the bare bands' conductivity masses, averaged over each edge's carriers at 300 K", "program": "The DFT code and BoltzTraP2 26.3.1", "known_error": "We have no test on the edges of a gap that may lie between d levels, whose masses depend strongly on the functional and the U."}, "notes": ["A carrier's mass is the harmonic mean over directions.", "The distance to the next band is the least at one k-point, among the states within 0.1 eV of the edge.", "Coordinates of k are in the reciprocal axes of the conventional cell.", "The remaining notes are on the crystal's structure and ground state.", "In a compound of low-spin Fe, Co or Ni without moments, the gap in r²SCAN+U can be too wide as well as too narrow."], "caution": "Some of these results are doubtful; see the notes after them.", "values": {"electron_mass_mₑ": 1.5, "electron_masses_by_direction_mₑ": {"in the ab plane": 1.5, "along c": 1.4}, "electron_density_of_states_mass_mₑ": 4.7, "effective_density_of_conduction_states_at_300_K_per_cm3": 2.5e+20, "conduction_bottom_at": "near k = (0.5, 0, 0.39)", "distance_to_the_next_conduction_band_eV": 0.0, "hole_mass_mₑ": 1.5, "hole_masses_by_direction_mₑ": {"in the ab plane": 1.2, "along c": 3.0}, "hole_density_of_states_mass_mₑ": 1.6, "effective_density_of_valence_states_at_300_K_per_cm3": 5.2e+19, "valence_top_at": "Γ", "distance_to_the_next_valence_band_eV": 0.23}, "structure": {"cell": {"a": 5.165, "c": 4.72}, "sites": [["Ca", "2c", "1/3", "2/3", 0.25], ["Ni", "2a", 0, 0, 0], ["O", "6h", 0.8406, 0.6812, 0.25]], "relaxed_in": "r²SCAN+U (U = 2.4 eV on Ni)", "starting_structure": "a calculated one from the Alexandria database"}, "ground_state": {"method": "r²SCAN+U", "program": "dft", "energy_above_hull_meV_per_atom": 82, "magnetic_order": "none"}, "notes_on_the_results": {"notes": ["The gap of these bands, 1.61 eV, is well under HSE06's with spin–orbit coupling, 2.85, but HSE06 can overstate the gaps of such compounds, so either may be the nearer.", "The remaining notes are on the crystal's structure and ground state.", "Another structure of this formula, one from our own calculations in space group P6_322, lies 71 meV per atom below the crystal."]}, "run_times": {"this_property": ["r²SCAN+U single point with band energies, 4 runs (10 atoms, 392 k-points): from 12 s (bands at 50 k-points) to 21 s (bands at 125 k-points) on 4 vCPUs (AMD EPYC), summing to 64 s.", "r²SCAN+U single point with band energies, 2 runs (10 atoms, 392 k-points, bands at 320 k-points): 9 to 12 s each on 16 vCPUs (AMD EPYC).", "BoltzTraP2, band interpolation and Boltzmann transport (10 atoms, 10 bands, 395 irreducible k-points): 54 s on 4 vCPUs (AMD EPYC).", "Together these used 13 vCPU-minutes."]}}